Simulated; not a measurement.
{"property": "formation energy and charge levels of a defect in a 2D semiconductor or insulator", "host": "monolayer ZrSe₂ (1T)", "formula": "ZrSe2", "defect": "Mn on a site of Zr", "symbol": "Mn_Zr", "series": ["Atoms on a site of Zr, in monolayer ZrSe₂, with what is put in changing", "Monolayers with Mn on the site of a cation, with the host changing"], "method": "Plane-wave PAW DFT in our DFT code, on a free-standing monolayer that repeats only in its plane, with no symmetry and no vibrations. r²SCAN+rVV10 made 75 rough relaxations in a cell of 36 sites at one k-point, from different sites, remade bonds, random moves and net spins, and from the lowest neutral shapes among 120 relaxations in the learned potential PET-MAD and in another. r²SCAN+rVV10 relaxed the lowest few at each charge in the main cell of 108 sites at Γ, and HSE06, which has no dispersion here, relaxed the lowest few of those, and each charge's shape at the next. r²SCAN+rVV10 also tried HSE06's lowest. rev-vdW-DF2 relaxed only r²SCAN+rVV10's lowest, or failing that HSE06's. Each of these three functionals has its own lattice, which is held. Forces were brought under 0.025 eV/Å. The charges from −2 to +2 were tried. The screened hybrid is a single point on HSE06's structure. It is r²SCAN with a share of exact exchange that follows the sheet's calculated screening, from 7% at short range to 100% at long range. Spin–orbit coupling is only in the values that name it, which are single points with any moment along the normal. Each listed charge's lowest state in the main cell was tested by our DFT code's search for lower electronic states. A charged cell is corrected to a lone defect by our own form of the dielectric-slab correction (after Komsa and others, Phys. Rev. X 4, 031044), with r²SCAN+rVV10's static polarisabilities and the far atoms' potentials. The large cell has 192 sites.", "lab_check_and_known_error": "This kind missed its lab check for levels, sites and ionisation energies, and passed it for the type of doping. The levels were measured by tunnelling in Mo and W dichalcogenides on substrates, while these sheets are free, and are themselves uncertain by 0.1 to 0.35 eV. With spin–orbit shifts added, HSE06's one-electron levels missed 21 measured depths by 0.30 eV on average (14% of the gap, against a mark of 10%), mostly by being shallower, and ordered 87% of clearly different pairs rightly. Its charge transition levels missed 12 by 0.29 eV (15%), the screened hybrid's by 0.27 (14%), and both ordered only 55% rightly. HSE06 had the measured type of doping in 24 of 26 cases, and the site, shape or spin in 10 of 14, some of them measured on thicker crystals, and two hosts' ionisation energies missed by 3% on average. Before doubtful measurements were set aside those were 25 of 29, 10 of 15 and, for three hosts, 6%. No formation energy was checked against a measurement. In r²SCAN+rVV10, and mostly in Mo and W dichalcogenides, a cell about twice as large moved formation energies and levels by 0.02 eV on average (under 1% of the mean energy or gap), though a shallow carrier's can move by 0.2. In that functional VASP repeated 49 formation energies to 0.02 eV on average (0.7% of their mean size), and 99 levels to under 0.01 eV (0.3% of the gap). In 59 cases from across this kind, a search with three times the starts found an HSE06 state that was over 0.1 eV lower (4% of a typical gap) at 10 of 195 charges, by up to 0.85 eV, though at none in a Mo or W dichalcogenide.", "definitions": "A defect counts as named while its guests stay near their sites and no other atom leaves its own by most of a bond. Other defects of the same atoms, such as swaps, weren't searched in full. Charge transition levels are thermodynamic, between the lowest shapes and spins found at each charge, and include the weakly screened energy of charging a sheet in vacuum. Of the band gaps, only the screened hybrid's and G₀W₀'s have that energy too, so a level just beyond another method's edge (a negative depth) can be inside a free sheet's gap. The screened hybrid's depths can be a few tenths of an eV too large, as its gap is mostly wider than G₀W₀'s and lacks spin–orbit coupling. A substrate or a dielectric would narrow the gap, and make donors and acceptors shallower. A carrier spreads over the cell if its mean weight on the outer half of the atoms is over 60% of that on all. A charge that is only such a carrier isn't counted, and a method that doesn't hold a charge has no value for its levels. A defect that is positive at mid-gap acts as a donor, and one that is negative as an acceptor, while a neutral one may still be a deep trap. There two charges are given where a level lies within 0.1 eV, and a neutral defect's spread carrier counts as given up. The screening length is 2π times the in-plane polarisability. One-electron levels are Kohn–Sham eigenvalues above that method's valence band, aligned by the far atoms with no charge correction. They're among the ten bands on either side of the last filled one, less those that spread over the cell. Without spin or spin–orbit coupling each holds two electrons. HSE06's solid reservoirs have r²SCAN+rVV10's cells, which are scaled to its own minimum unless they hold layers, chains or molecules. In a limit that is rich in one of the host's elements, the monolayer sets the other's, and no further compound is considered. A method in which the monolayer is unstable against its elements has no such limits. Heights count from the bent sheet, and nearest atoms are in Å from the defect's middle, with z along the normal. Moments are Hirshfeld's. A small v is a vacancy.", "notes": ["The functionals differ over magnetic metals, and HSE06 suits them least, so formation energies from metallic Mn are less sure, though the levels don't rest on that. In HSE06, r²SCAN+rVV10 and rev-vdW-DF2 that metal has 4.0, 2.8 and 0.5 μB, and a cohesion of 2.3, 3.3 and 4.0 eV an atom.", "In HSE06 the level to the charge +1 lies well inside the valence band, and isn't listed."], "host_values": {"lattice_constants_Å": {"HSE06": [3.792], "r²SCAN+rVV10": [3.793], "rev-vdW-DF2": [3.777]}, "bonds_in_HSE06_Å": {"Zr–Se": [2.69]}, "band_gap_eV": {"HSE06": 1.21, "screened hybrid": 1.82, "r²SCAN+rVV10": 0.84, "rev-vdW-DF2": 0.46, "r²SCAN+rVV10 with spin–orbit coupling": 0.69, "G₀W₀ from r²SCAN, on HSE06's structure": 1.74}, "valence_band_from_the_vacuum_eV": {"HSE06": -6.18, "screened hybrid": -6.5, "r²SCAN+rVV10": -5.99, "rev-vdW-DF2": -5.76, "r²SCAN+rVV10 with spin–orbit coupling": -5.83}, "static_screening_length_in_r²SCAN+rVV10_Å": 169.1, "carriers_trapped_by_the_perfect_sheet": {"about": "In the same cells and methods, the sheet with no defect was searched for a pair of holes or of electrons that traps itself, from joined atoms and broken bonds, and in HSE06 for a single carrier, from a few distortions. A positive depth means that they are lower trapped than in the band, and a negative one that the state is metastable. No barrier to trapping was calculated, and none of this was checked against a measurement.", "states": [{"carriers": "two holes", "structure_in_HSE06": "Of the host's atoms, these have drawn together: Se–Se from 3.79 to 2.39 Å. Of the host's atoms, these have drawn apart: Se–Zr from 2.69 to 3.69 Å (×2). The sheet bends by 0.3 Å across the cell.", "transition": "(+2/0)", "above_the_valence_band_eV": {"HSE06": -0.48, "screened hybrid": -0.25, "r²SCAN+rVV10": -0.73}}]}, "formation_energy_eV_per_formula_unit": {"HSE06": -4.71, "r²SCAN+rVV10": -4.49, "rev-vdW-DF2": -3.9}}, "formation_energy_when_neutral_eV": {"from α-Mn and hcp Zr": {"HSE06": 3.33, "r²SCAN+rVV10": 3.11, "rev-vdW-DF2": 3.3, "r²SCAN+rVV10 in the large cell": 3.11}, "on the two limits": "They are lower bounds, since a guest's own compounds with the host's elements may form first, which can raise them by several eV.", "Zr-rich, with Mn from α-Mn": {"HSE06": 3.33, "r²SCAN+rVV10": 3.11, "rev-vdW-DF2": 3.3}, "Se-rich, with Mn from α-Mn": {"HSE06": -1.38, "r²SCAN+rVV10": -1.38, "rev-vdW-DF2": -0.6}}, "charge_with_the_Fermi_level_at_mid_gap": {"HSE06": "-1", "screened hybrid": "0 or -1", "r²SCAN+rVV10": "0 or -1", "rev-vdW-DF2": "0"}, "charges_stable_within_the_gap": {"HSE06": [0, -1, -2], "screened hybrid": [0, -1, -2]}, "charge_transition_levels": [{"transition": "(+2/0)", "caution": "Some of these results are doubtful; see the notes after them.", "from_the_vacuum_eV": {"HSE06": -6.55, "screened hybrid": -6.64, "r²SCAN+rVV10": -6.6, "r²SCAN+rVV10 with spin–orbit coupling": -6.59, "r²SCAN+rVV10 in the large cell": -6.65}, "above_the_valence_band_eV": {"HSE06": -0.37, "screened hybrid": -0.14, "r²SCAN+rVV10": -0.61, "r²SCAN+rVV10 with spin–orbit coupling": -0.75, "r²SCAN+rVV10 in the large cell": -0.66}, "below_the_conduction_band_eV": {"HSE06": 1.57, "screened hybrid": 1.96, "r²SCAN+rVV10": 1.45, "r²SCAN+rVV10 with spin–orbit coupling": 1.44, "r²SCAN+rVV10 in the large cell": 1.5}, "notes_on_the_results": {"caution": ["In HSE06 and the screened hybrid the perfect sheet's own level for trapped holes is deeper than this one or within 0.2 eV of it, so in this step the defect holds them little better, if at all. At the charge +2 the carrier is lower when spread over the cell in r²SCAN+rVV10, where a higher state that holds it is counted."]}}, {"transition": "(0/-1)", "from_the_vacuum_eV": {"HSE06": -5.78, "screened hybrid": -5.66, "r²SCAN+rVV10": -5.48, "rev-vdW-DF2": -5.27, "r²SCAN+rVV10 with spin–orbit coupling": -5.48, "r²SCAN+rVV10 in the large cell": -5.46}, "above_the_valence_band_eV": {"HSE06": 0.4, "screened hybrid": 0.84, "r²SCAN+rVV10": 0.51, "rev-vdW-DF2": 0.49, "r²SCAN+rVV10 with spin–orbit coupling": 0.36, "r²SCAN+rVV10 in the large cell": 0.53}, "below_the_conduction_band_eV": {"HSE06": 0.8, "screened hybrid": 0.99, "r²SCAN+rVV10": 0.33, "rev-vdW-DF2": -0.03, "r²SCAN+rVV10 with spin–orbit coupling": 0.33, "r²SCAN+rVV10 in the large cell": 0.31}}, {"transition": "(-1/-2)", "from_the_vacuum_eV": {"HSE06": -5.29, "screened hybrid": -5.19, "r²SCAN+rVV10": -5.03, "rev-vdW-DF2": -4.91, "r²SCAN+rVV10 with spin–orbit coupling": -5.03, "r²SCAN+rVV10 in the large cell": -5.01}, "above_the_valence_band_eV": {"HSE06": 0.89, "screened hybrid": 1.31, "r²SCAN+rVV10": 0.96, "rev-vdW-DF2": 0.85, "r²SCAN+rVV10 with spin–orbit coupling": 0.8, "r²SCAN+rVV10 in the large cell": 0.97}, "below_the_conduction_band_eV": {"HSE06": 0.32, "screened hybrid": 0.51, "r²SCAN+rVV10": -0.12, "rev-vdW-DF2": -0.4, "r²SCAN+rVV10 with spin–orbit coupling": -0.11, "r²SCAN+rVV10 in the large cell": -0.13}}], "agreement_of_the_methods": "HSE06, r²SCAN+rVV10 and rev-vdW-DF2 agree on the sign of the formation energy from the elements, and span 0.22 eV, or 7% of the largest. HSE06, screened hybrid, r²SCAN+rVV10 and rev-vdW-DF2 disagree on its charge at mid-gap, though a level lies close to there. From the vacuum, the 3 functionals' (+2/0) levels span 0.09 eV, or 7% of HSE06's gap. From the vacuum, the 4 functionals' (0/-1) levels span 0.51 eV, or 42% of HSE06's gap. From the vacuum, the 4 functionals' (-1/-2) levels span 0.38 eV, or 31% of HSE06's gap.", "states": [{"charge": 2, "method": "HSE06", "net_spin_μB": 3, "structure": "One Mn lies 0.09 Å along the normal and 0.06 Å sideways from a site of Zr, with 6 Se at 2.50 (×2), 2.53 (×3) and 2.56 Å and 2 Zr at 3.74 Å. Of the host's atoms, these have drawn together: Se–Se from 3.79 to 2.35 Å. Of the host's atoms, these have drawn apart: Se–Zr from 2.69 to 3.72 Å (×2). The sheet bends by 0.2 Å across the cell.", "largest_moments_μB": ["Mn 3.68", "Se -0.14", "Se -0.14", "Se -0.14", "Se -0.09", "Se -0.07", "Se -0.07"], "Bader_charges_e": ["Mn +1.16"], "one_electron_levels_in_the_gap_eV": {"HSE06": ["0.70: up, empty, 68% on Se, 16% on Mn, 16% on Zr", "0.79: up, empty, 62% on Se, 20% on Mn, 18% on Zr"], "r²SCAN+rVV10 with spin–orbit coupling": ["0.36: empty", "0.49: empty"]}, "charge_correction_eV": 1.63, "nearest_atoms": ["Mn 0.00 0.00 -0.21", "Se 0.52 1.66 1.63", "Se 1.70 -0.37 1.63", "Se -1.76 -1.02 1.31", "Se 0.09 -2.06 -1.63", "Se -1.73 1.11 -1.63", "Se 1.85 1.07 -1.62", "Zr -3.74 0.03 -0.19", "Zr -1.85 -3.26 -0.18", "Zr 2.09 3.34 -0.17", "Zr 3.94 0.14 -0.18", "Zr -2.09 3.42 -0.34", "Zr 1.91 -3.52 -0.34"], "next_states_found": [{"higher_by_eV": {"HSE06": 0.06}, "net_spin_μB": 3, "structure": "One Mn lies 0.43 Å sideways from a site of Zr, with 6 Se at 2.43 (×2), 2.53 (×2) and 2.57 (×2) Å and 3 Zr at 3.51 and 3.62 (×2) Å. Of the host's atoms, these have drawn together: Se–Se from 3.82 to 2.47 Å. The sheet bends by 0.3 Å across the cell."}]}, {"charge": 0, "method": "HSE06", "net_spin_μB": 3, "structure": "One Mn lies on a site of Zr, with 6 Se at 2.56 Å and 6 Zr at 3.76 Å.", "largest_moments_μB": ["Mn 3.69", "Se -0.12", "Se -0.11", "Se -0.11", "Se -0.11", "Se -0.11", "Se -0.11"], "Bader_charges_e": ["Mn +1.19"], "one_electron_levels_in_the_gap_eV": {"HSE06": ["0.80 (×2): up, empty, 59% on Se, 22% on Zr, 19% on Mn"], "r²SCAN+rVV10 with spin–orbit coupling": ["0.47 (×2): empty"]}, "nearest_atoms": ["Mn 0.00 0.00 0.00", "Se 0.00 -2.06 -1.50", "Se 1.79 1.03 -1.50", "Se 1.79 -1.03 1.51", "Se -1.79 -1.03 1.51", "Se 0.00 2.07 1.51", "Se -1.79 1.03 -1.51", "Zr -1.88 3.26 0.00", "Zr 1.88 3.26 0.00", "Zr -3.76 0.00 0.00", "Zr 3.76 0.00 0.00", "Zr -1.88 -3.26 0.01", "Zr 1.88 -3.26 0.00"], "next_states_found": [{"higher_by_eV": {"HSE06": 0.22}, "net_spin_μB": 3, "structure": "One Mn lies on a site of Zr, with 6 Se at 2.56 (×4) and 2.84 (×2) Å and 6 Zr at 3.69 (×2) and 3.75 (×4) Å. The sheet bends by 0.2 Å across the cell. Its moments are opposed (a broken-symmetry state), so this isn't a true gap between multiplets."}, {"higher_by_eV": {"HSE06": 0.22}, "net_spin_μB": 5, "structure": "One Mn lies on a site of Zr, with 6 Se at 2.56 (×4) and 2.84 (×2) Å and 6 Zr at 3.69 (×2) and 3.75 (×4) Å. The sheet bends by 0.2 Å across the cell."}]}, {"charge": -1, "method": "HSE06", "net_spin_μB": 4, "structure": "One Mn lies on a site of Zr, with 6 Se at 2.56 (×4) and 2.84 (×2) Å and 6 Zr at 3.68 (×2) and 3.75 (×4) Å. The sheet bends by 0.2 Å across the cell.", "largest_moments_μB": ["Mn 4.09", "Se -0.07", "Se -0.07", "Se -0.07", "Se -0.07", "Se 0.05", "Se 0.05"], "Bader_charges_e": ["Mn +1.21"], "one_electron_levels_in_the_gap_eV": {"HSE06": ["0.96: up, empty, 56% on Se, 24% on Zr, 20% on Mn"], "r²SCAN+rVV10 with spin–orbit coupling": ["0.56: empty"]}, "charge_correction_eV": 0.42, "nearest_atoms": ["Mn 0.00 0.00 0.00", "Se 0.07 -2.10 -1.46", "Se -0.07 2.10 1.46", "Se 1.86 0.99 -1.46", "Se -1.85 -0.99 1.46", "Se -1.95 1.12 -1.73", "Se 1.95 -1.12 1.73", "Zr 1.84 3.19 0.00", "Zr -1.84 -3.19 0.00", "Zr -1.91 3.22 -0.19", "Zr 1.91 -3.22 0.19", "Zr 3.75 -0.05 0.19", "Zr -3.75 0.05 -0.19"], "next_states_found": [{"higher_by_eV": {"HSE06": 0.45}, "net_spin_μB": 6, "structure": "One Mn lies on a site of Zr, with 6 Se at 2.75 Å and 6 Zr at 3.70 Å."}]}, {"charge": -2, "method": "HSE06", "net_spin_μB": 5, "structure": "One Mn lies on a site of Zr, with 6 Se at 2.75 Å and 6 Zr at 3.70 Å.", "largest_moments_μB": ["Mn 4.52"], "Bader_charges_e": ["Mn +1.19"], "one_electron_levels_in_the_gap_eV": {"HSE06": ["0.01 (×2): up, filled, 71% on Se, 16% on Mn, 13% on Zr"], "r²SCAN+rVV10 with spin–orbit coupling": ["0.19 (×2): filled"]}, "charge_correction_eV": 1.68, "nearest_atoms": ["Mn 0.00 0.00 0.00", "Se 1.94 -1.12 1.58", "Se 0.00 2.24 1.59", "Se -1.94 -1.12 1.59", "Se 0.00 -2.24 -1.59", "Se 1.94 1.12 -1.59", "Se -1.95 1.12 -1.58", "Zr 1.85 3.20 0.00", "Zr -1.85 -3.20 0.00", "Zr 3.70 0.00 0.00", "Zr 1.85 -3.20 0.00", "Zr -1.85 3.20 0.00", "Zr -3.70 0.00 0.01"]}], "lowest_neutral_shapes_of_the_search": [{"method": "r²SCAN+rVV10, roughly, in the small cell", "above_the_lowest_eV": 0.0, "net_spin_μB": 3, "structure": "One Mn lies on a site of Zr, with 6 Se at 2.54 Å and 6 Zr at 3.76 Å."}, {"method": "r²SCAN+rVV10, roughly, in the small cell", "above_the_lowest_eV": 0.84, "net_spin_μB": 5, "structure": "One Mn lies on a site of Zr, with 6 Se at 2.56 (×4) and 2.83 (×2) Å and 6 Zr at 3.69 (×2) and 3.75 (×4) Å."}], "run_times": ["r²SCAN+rVV10 single point in our DFT code (36 atoms): 15 s on 4 vCPUs (AMD EPYC).", "r²SCAN+rVV10 rough relaxations of the search, up to eight in turn, in our DFT code, 18 runs (36 atoms): 44 to 2,119 s each on 4 vCPUs (AMD EPYC, Intel Xeon).", "relaxations with a learned potential, and not DFT (36 atoms): 9 s on one shared H100.", "relaxations with the learned potential PET-MAD, and not DFT (36 atoms): 69 s on 16 vCPUs (Intel Xeon).", "r²SCAN+rVV10 single point in our DFT code, 7 runs (108 atoms): 42 to 295 s each on 16 vCPUs (AMD EPYC, Intel Xeon).", "r²SCAN+rVV10 relaxation in our DFT code, 9 runs (108 atoms): 194 to 954 s each on 16 vCPUs (Intel Xeon).", "HSE06 single point in our DFT code (108 atoms): 16 s on one H200.", "HSE06 relaxation in our DFT code, 14 runs (108 atoms): 20 to 45 s each on one H100.", "HSE06 search for a lower electronic state in our DFT code, 6 runs (108 atoms): 45 to 64 s each on one H100.", "r²SCAN+rVV10 search for a lower electronic state in our DFT code, 5 runs (108 atoms): 454 to 966 s each on 16 vCPUs (Intel Xeon).", "screened hybrid single point in our DFT code (108 atoms): 32 s on one H200.", "screened hybrid single point with a search for a lower electronic state in our DFT code, 5 runs (108 atoms): 105 to 127 s each on one H100.", "rev-vdW-DF2 single point in our DFT code (108 atoms): 57 s on 16 vCPUs (AMD EPYC).", "rev-vdW-DF2 relaxation with a search for a lower electronic state in our DFT code, 5 runs (108 atoms): 282 to 684 s each on 16 vCPUs (AMD EPYC, Intel Xeon).", "r²SCAN+rVV10 spin–orbit single point in our DFT code (108 atoms): 15 s on one H200.", "r²SCAN+rVV10 spin–orbit single point with a search for a lower electronic state in our DFT code, 5 runs (108 atoms): 39 to 43 s each on one H100.", "r²SCAN+rVV10 single point in our DFT code (192 atoms): 14 s on one H200.", "r²SCAN+rVV10 relaxation in our DFT code, 5 runs (192 atoms): 34 to 65 s each on one H100."]}